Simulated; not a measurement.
{"formula": "BaBiSbO6", "space_group": "P-31c", "property": "point defect", "of": {"defect": "La on Ba's site"}, "method": {"name": "r²SCAN supercell at one k-point, searched from several starting structures in PBEsol, relaxed in VASP, given its energies by single points in our DFT code, corrected for its size, and set against HSE06's band edges", "program": "VASP 6.6.1 for the supercells' structures, with our DFT code for their energies, our DFT code for the band edges and the permittivity, and pydefect 0.10.1 for the correction", "known_error": "Twenty donors' levels were 0.15 eV from measured ones on average, but the seven deeper than 0.1 eV were 0.4 off and the worst 1.4; formation energies were 0.5 eV off for Schottky and Frenkel pairs, nearly all in halides, and a like calculation of neutral oxygen vacancies was 0.8 eV off. All those tests but the oxygen vacancies' had VASP's energies for the supercells, and not our DFT code's. The cells weren't relaxed again in our DFT code, which would usually change the energies only slightly."}, "notes": ["Charges from +1 to −1 were calculated, in a supercell of 54 atoms whose images lie 9.5 Å apart. There, at one mean-value k-point, away from Γ, VASP relaxed ten defect structures with PBEsol, and then, with r²SCAN, the best at each charge that the defect held. A relaxation stops, often at its first step in the second functional, once it is predicted to gain under 4 meV more in the first or 8 meV in the second, and that gain is counted. One that runs out of steps may have up to 50 meV left. The size correction (after Kumagai and Oba) uses a static permittivity of 8.1 to 11.6 by axis.", "Only the nearest neighbours are listed, so longer bonds may be left out. In such a compound of Bi, HSE06's gap may be too wide as well as too narrow, and the levels' depths err with it. The edges' error also passes into the formation energies of charged states, and of those with a shallow or localised carrier.", "The remaining notes are on the crystal's structure and ground state.", "The gap in r²SCAN is typically 20 to 30% too narrow, by our tests."], "caution": "Some of these results are doubtful; see the notes after them.", "values": {"host_band_gap_eV": 3.36, "stable_charges": [1, 0], "further_charges_may_be_stable": true, "transition_levels": [{"charges": "+1/0", "above_valence_band_eV": null, "below_conduction_band_eV": null}], "formation_energy_with_fermi_level_at_valence_band_top_eV": {"+1": -1.44, "0": null}, "formation_energy_with_fermi_level_in_mid_gap_eV": 0.24, "growth_for_these_energies": {"chemical_potentials_from_elements_at_0_K_eV": {"La": -9.41, "Ba": -6.51}, "in_equilibrium_with": ["solid BaBi₂O₆ (structure by analogy)", "solid Bi₄O₇ from the Materials Project", "solid Ba₂Bi₂O₇ (structure by analogy)", "solid LaBiO₄ from our own calculations"]}}, "structure": {"cell": {"a": 5.469, "c": 11.574}, "sites": [["Ba", "2b", 0, 0, 0], ["Bi", "2c", "1/3", "2/3", 0.25], ["Sb", "2d", "2/3", "1/3", 0.25], ["O", "12i", 0.0149, 0.39, 0.6507]], "relaxed_in": "r²SCAN", "starting_structure": "a calculated one from the Alexandria database"}, "ground_state": {"method": "r²SCAN", "program": "our DFT code", "energy_above_hull_meV_per_atom": 3, "magnetic_order": "none"}, "notes_on_the_results": {"notes": ["Aligned by the mean electrostatic potential, HSE06's valence-band top lies 0.77 eV below r²SCAN's, and its conduction-band bottom 0.26 eV above r²SCAN's, whose gap is 2.32 eV with the supercell's settings. These values leave out spin–orbit coupling, which widens the ground state's gap by 0.03 eV. Unless it is said below, a deep level stays put while those edges move, so its depth changes by that edge's shift.", "The formation energies and levels are from single points in our DFT code with r²SCAN, at the same k-point, on the structures that VASP relaxed: the perfect cell's and the defect's at a charge of +1. The elements' energies are our DFT code's too, as the chemical potentials are. The structures, the spins, the orbitals that decide which states count, the trapped electron's binding and the band masses are VASP's. So are r²SCAN's own gap and band edges above.", "The level (+1/0) isn't settled: at a charge of 0, the search for a trapped electron found only one that has at most a quarter of its orbital on any one atom, and whose depth this method can't give. Such a carrier can still be a small polaron that one atom shares with its neighbours. By r²SCAN or r²SCAN+rVV10, with the self-interaction taken out, most that we examined had over two thirds of their orbital on seven atoms. It isn't known whether the defect can turn negative.", "At a charge of +1, it has 6 O at 2.58 Å, where Ba had 6 O at 2.72 Å.", "By these energies the crystal can't form from O₂ at 1000 K and 1 bar (−1.10 eV for O), so, of the growths that its competing phases allow, the one that needs the least of that gas is taken, whether or not it is the best. These energies put the crystal 3 meV per atom above its competing phases of other formulas, which is within the functional's error, so it is taken as level with them, which narrows the chemical potentials' range or fixes them.", "Where La has a partly filled d or f shell, its levels are less sure, since r²SCAN misplaces such a shell. At a charge of −1 the extra electrons spread widely from each of the search's usual starting structures that settled in PBEsol, whose conduction band lies too low. So four distorted starting structures were relaxed again at a k-point where that band lies 0.44 eV higher. None gave a settled structure with those electrons localised in the gap. A DX centre isn't ruled out.", "These further numbers aren't settled. At a charge of 0 the search for a trapped electron found one that is bound by 0.75 eV, but only 24% of it lies on its leading atom. The distortion that traps the electron costs 1.09 eV, so that its light would peak at 1.52 eV.", "These numbers aren't settled, and are only for information. With the Fermi level at the valence-band top, the formation energy came out at 1.86 eV or less at a charge of 0. A bound isn't a run's energy, but that of the next charge with a weakly bound carrier added.", "With the Fermi level less than 1.44 eV above the valence-band top its energy is below zero, so it would form until it had pushed the Fermi level back."]}, "run_times": {"this_property": ["Our DFT code, r²SCAN single point (18 atoms, 48 k-points): 9 s on 4 vCPUs (AMD EPYC).", "Our DFT code, HSE06 single point with band energies (18 atoms, 48 k-points, bands at 1 k-point): 61 s on 16 vCPUs (AMD EPYC).", "Our DFT code, r²SCAN single point with band energies (18 atoms, 75 k-points, bands at 4 k-points): 12 s on 4 vCPUs (AMD EPYC).", "Our DFT code, r²SCAN DFPT Γ-point phonons, permittivity and Born charges with their ground state (18 atoms, 75 k-points, further k-points of its own for the field's response): 55 s on 16 vCPUs (AMD EPYC).", "pydefect, finite-size charge corrections, 13 runs: 2 to 3 s each on 4 vCPUs (AMD EPYC), summing to 32 s.", "Our DFT code, r²SCAN single point, 2 runs (54 atoms, 1 k-point): 19 s (charged cell) and 23 s on 4 vCPUs (Intel Xeon).", "Its runs, timed or not, include those on the perfect crystal, and any on an element, but not those behind its hull of competing phases."]}}